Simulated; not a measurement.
{"fragment": "SiCl3", "formula": "SiCl3", "face": "tetragonal MoSi₂(112)", "about": "Part of a network of reactions for the thermal atomic layer deposition of MoSi2 on itself. The slab was cut from the crystal at rev-vdW-DF2's lattice (a = 3.215, c = 7.867 Å), and is 8.3 Å thick, with its lowest 57% of atoms held and Si outermost. In rev-vdW-DF2 it had the lowest surface energy of 19 endings of 9 low-index faces that aren't polar, each in its smallest cell, at chemical potentials midway between those of the film's equilibria with its two neighbouring solids. In rev-vdW-DF2's tests of this slab with Cl, CO and an adatom, a finer k-mesh than the energies' moved an energy of adsorption by up to 0.02 eV (1.8%), a wider cell (where the site was the same) by 0.03 eV (2.3%), and more held layers by 0.09 eV (7.4%), where the percentages are of those energies' mean size. Its outer atoms shift off their symmetric places, in patterns that lie within 0.02 eV a cell of one another. The film is taken to be this form of the crystal, though it may grow in another, or be amorphous.", "method": "Plane-wave PAW DFT. rev-vdW-DF2 made the structures and vibrations, from starts that learned potentials proposed, and r²SCAN+rVV10, optB88-vdW and RPBE are single points on those structures. optB88-vdW is close kin to rev-vdW-DF2, so their agreement shows little, and RPBE has no dispersion, so it binds large fragments too weakly. A star marks what is adsorbed. Each fragment is alone in its cell on a clean face, where a film that grows is crowded and rough. Energies are electronic, with no zero-point energy unless they say so. The slab is Mo24Si60, with its lowest 48 atoms held, in a cell of 1.24 nm² by 25 Å, with a dipole correction. Its k-mesh is 2×2 shifted for structures and 3×3 for energies, which are extrapolated from a Gaussian smearing of 0.2 eV. Each energy had a search for lower electronic states. rev-vdW-DF2's also tested for a magnet, and the other methods have spin only where it found one. Free molecules and solids were relaxed in rev-vdW-DF2 too, in cells and meshes of their own, and each method has one cutoff for them and the slab. Atoms count as bonded within 1.22 times the sum of their covalent radii plus 0.1 Å, and hollows of different stacking aren't told apart. Wavenumbers are with the slab held still, so by the reduced mass the stretch of a bond to one of its atoms is too low, by up to about half where that atom is much the lighter.", "search": "The learned potential PET-MAD relaxed 112 starts, which were made by docking it at random sites. It then tried 64 changes to the lowest. Another learned potential relaxed 144 more starts. DFT relaxed 5 of the proposed structures.", "known_errors": ["Against 9 binding energies of H, O and small molecules on Ru, Rh and Ir, derived from measurements, the mean absolute error was 0.33 eV (29% of the mean size) in rev-vdW-DF2, 0.49 (43%) in r²SCAN+rVV10, 0.33 (29%) in optB88-vdW and 0.29 (25%) in RPBE. In rev-vdW-DF2, all of them were too strong. RPBE's error is mostly that of NH₃ and two alkanes, which it binds too weakly or not at all. In rev-vdW-DF2, 7 differences between them of over 0.2 eV (0.61 on average) were 25% off, and 100% had the right sign. So rev-vdW-DF2 missed our pass mark (0.2 eV and 25%, with differences under 50% off and 85% right in sign). Trends between faces are barely tested. No measured case had a halogen, a precursor or a large ligand, or was on Mo or a compound.", "A random 75 early fragments were searched again, about three times as hard and from another seed. In rev-vdW-DF2 that found a state over 0.1 eV lower (3% of a mean formation energy) in 6 of them, by at most 0.8 eV. The larger ones among them had had about 50 to 65 starts on PET-MAD, where later ones have 112."], "first_starts_that_became_something_else_on_PET-MAD": {"SiCl2* + Cl*": 21, "SiCl* + 2 Cl*": 2}, "formation_energy_eV": {"reaction": "3 HCl(g) + SiH4(g) → SiCl3* + 3.5 H2(g)", "rev-vdW-DF2": -3.52, "r²SCAN+rVV10": -3.68, "optB88-vdW": -3.67, "RPBE": -2.63, "range": "1.05 eV, 31% of their mean size (0.16 eV without RPBE)", "signs": "agree"}, "in_rev-vdW-DF2": {"bonded": "Si to 1 Si", "bonds_to_the_slab_Å": {"Si2–Si(s)": [2.34]}, "own_bonds_Å": {"Cl1–Si2": 2.06, "Si2–Cl3": 2.07, "Si2–Cl4": 2.07}, "bader_charge_e": -0.3, "bader_charges_e": {"Cl1": -0.73, "Si2": 1.9, "Cl3": -0.74, "Cl4": -0.73}, "work_function_eV": {"clean": 4.58, "with_it": 5.03}, "largest_move_of_a_slab_atom_Å": 0.09, "wavenumbers_cm-1": "12 19 23 93 94 104 169 172 280 483 530 539", "poses_and_their_eV_above_it_on_the_structures_mesh": [["Si to 1 Si", 0.0], ["Si to 1 Mo and 2 Si; Cl to 1 Si", 0.24]], "structure_Å": "Cl1 0.00 0.00 3.39; Si2 1.02 1.52 2.42; Cl3 2.99 1.44 3.05; Cl4 0.22 3.32 3.06; Si(s) 0.96 1.39 0.09"}, "doubts": ["Some of these results are doubtful; see the notes after them."], "notes_on_the_results": {"doubts": ["In DFT 1 of its 5 starts didn't stay whole, and the lowest of those became SiCl2* + Cl*, so this minimum may be a high and short-lived one, whose energy is no guide to how strongly the face binds it."]}, "run_times": ["a search for a fragment's poses with the learned potential PET-MAD (88 atoms): 511 s on 16 vCPUs (AMD EPYC).", "relaxations with a learned potential, and not DFT (88 atoms): 18 s on one shared H100.", "rev-vdW-DF2 relaxation of a slab, 6 runs (84 to 88 atoms): 23 to 148 s each on 16 vCPUs (AMD EPYC).", "rev-vdW-DF2 single point on a slab, with a search for lower electronic states, 3 runs (84 to 88 atoms): 16 to 270 s each on 16 vCPUs (AMD EPYC).", "r²SCAN+rVV10 single point on a slab, with a search for lower electronic states, 2 runs (84 to 88 atoms): 88 to 92 s each on 16 vCPUs (AMD EPYC).", "optB88-vdW single point on a slab, with a search for lower electronic states, 2 runs (84 to 88 atoms): 29 to 43 s each on 16 vCPUs (AMD EPYC).", "RPBE single point on a slab, with a search for lower electronic states, 2 runs (84 to 88 atoms): 28 to 41 s each on 16 vCPUs (AMD EPYC).", "rev-vdW-DF2 force constants of an adsorbate by finite differences in the DFT code (88 atoms): 315 s on 16 vCPUs (AMD EPYC)."]}